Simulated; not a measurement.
{"formula": "GdPdAuSi2", "space_group": "I-4m2", "property": "relaxed structure and formation energy", "method": {"name": "r²SCAN", "program": "our DFT code", "known_error": "On alloys and other crystals with few anions or none in our tests, it missed measured formation enthalpies by 0.05 eV per atom and volumes by 1.5% on average. Its competing phases and elements may have used any of our builds. Put on one zero, their energies agreed within 0.13 meV per atom in nine of ten, but about one magnetic run in fifty ended in another state."}, "notes": ["A learned potential took the relaxation's first steps, and DFT finished it. No distortion of lower symmetry was looked for, except any that an order of spins or orbitals brings, so the crystal may be unstable against one.", "The values with spin–orbit coupling rest on a further run, with no atom moved and the spins started along c. All the others leave it out. In our tests on six compounds, our DFT code and VASP differed by 0.01 eV per atom on average in the coupling's effect on the formation energy.", "The hull is built from a list of measured and predicted phases of these elements, in the same method. Most of those were relaxed by a learned potential and then loosely by DFT, which in a few left the potential's cell as it was.", "In our tests the cohesive energies of 22 transition metals missed by 0.4 eV per atom on average, and a compound carries its elements' errors in proportion.", "The states at the Fermi level are averaged over about 0.1 eV.", "Our list of phases has no other structure of this formula, so none was compared.", "r²SCAN can choose the wrong magnetic order in a metal."], "values": {"formation_energy_eV_per_atom": -0.794, "energy_above_hull_meV_per_atom": 0, "cohesive_energy_eV_per_atom": 4.97, "band_gap_eV": 0.0, "states_at_fermi_level_per_eV_per_atom": 0.3, "unenhanced_sommerfeld_coefficient_mJ_per_K2_per_mol_of_atoms": 0.71, "density_g_per_cm3": 9.65, "volume_Å3_per_atom": 17.78, "magnetic_order": "antiferromagnetic", "kind_of_order_is_decided_in_this_method": true, "net_moment_μB_per_formula_unit": 0.0, "formation_energy_with_spin_orbit_eV_per_atom": -0.807, "band_gap_with_spin_orbit_eV": 0.0, "states_at_fermi_level_with_spin_orbit_per_eV_per_atom": 0.3, "dimensions_of_bonding": 3, "is_polar": false, "nearest_neighbours_Å": {"Si–Si": 2.31, "Au–Si": 2.51, "Pd–Si": 2.51, "Gd–Si": 3.18}, "neighbours": {"Gd": "8 Si at 3.18 Å, 4 Pd at 3.29 Å and 4 Au at 3.29 Å", "Pd": "4 Si at 2.51 Å, 4 Au at 2.96 Å and 4 Gd at 3.29 Å", "Au": "4 Si at 2.51 Å, 4 Pd at 2.96 Å and 4 Gd at 3.29 Å", "Si": "1 Si at 2.31 Å, 2 Pd at 2.51 Å, 2 Au at 2.51 Å and 4 Gd at 3.18 Å"}, "lowest_mixture_of_other_formulas": [{"formula": "Gd2Pd3AuSi4", "space_group": "P-4m2", "share_of_atoms": 0.667, "formation_energy_eV_per_atom": -0.874, "structure_is_by_analogy": true}, {"formula": "GdAu2Si2", "space_group": "I4/mmm", "share_of_atoms": 0.333, "formation_energy_eV_per_atom": -0.598, "structure_is_from": "the Materials Project"}], "energy_above_that_mixture_meV_per_atom": -12}, "structure": {"cell": {"a": 4.19, "c": 10.129}, "sites": [["Gd", "2a", 0, 0, 0], ["Pd", "2c", 0, 0.5, 0.25], ["Au", "2d", 0, 0.5, 0.75], ["Si", "4e", 0, 0, 0.386]], "relaxed_in": "r²SCAN", "before_relaxation": {"source": "a calculated one from the Open Quantum Materials Database", "space_group": "I-4m2", "cell": {"a": 4.202, "c": 10.168}, "sites": [["Gd", "2a", 0, 0, 0], ["Pd", "2c", 0, 0.5, 0.25], ["Au", "2d", 0, 0.5, 0.75], ["Si", "4e", 0, 0, 0.3866]]}}, "notes_on_the_results": {"notes": ["The formation energy is relative to ferromagnetic hcp Gd, fcc Pd (ferromagnetic in r²SCAN, unlike the real metal; the moments lower that metal by about 10 meV per Pd atom), fcc Au and diamond Si.", "The relaxed crystal is itself among the listed phases, one from OQMD."]}, "run_times": {"relaxation_and_ground_state": ["The learned potential PET-OMat, first guess at the structure, which DFT may not use (5 atoms): 8 s on 4 vCPUs (Intel Xeon).", "Our DFT code, r²SCAN single point, 9 runs (spin-polarised): from 11 s (5 atoms, 128 k-points) to 34 s (5 atoms, 1,152 k-points) on 4 vCPUs (Intel Xeon), summing to 2.8 min.", "Our DFT code, r²SCAN single point, 2 runs (10 atoms, spin-polarised): 17 s (256 k-points, light settings) and 34 s (576 k-points) on 16 vCPUs (Intel Xeon).", "Our DFT code, r²SCAN relaxation (5 atoms, 512 k-points, spin-polarised, 5 steps): 19 s on 16 vCPUs (Intel Xeon).", "Our DFT code, r²SCAN single point with band energies (10 atoms, 576 k-points, bands at 314 k-points, spin-polarised): 30 s on 16 vCPUs (AMD EPYC).", "Our DFT code, r²SCAN single point with density of states (10 atoms, 135 k-points, 1,080-point k-mesh for the density of states, spin-polarised): 34 s on 16 vCPUs (Intel Xeon).", "Our DFT code, r²SCAN+SOC single point with density of states (10 atoms, 135 k-points, 1,080-point k-mesh for the density of states): 34 s on 16 vCPUs (AMD EPYC).", "Together these used 56 vCPU-minutes."]}}